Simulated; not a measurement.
{"formula": "Fe2RhAu", "space_group": "P4/mmm", "property": "magnetic moments under pressure", "method": {"name": "r²SCAN, from cells of slightly less and more volume with the shape and atoms relaxed, at 0 K", "program": "dft", "known_error": "In our tests of r²SCAN on three strongly magnetic metals, the net moment's fall with pressure was within 12% of the measured one in two of them, but three times too small in YFe₂, and in 29 crystals whose d ln m/d ln V was 1 or more, another meta-GGA found no magnetic order in half, and typically differed by a factor of two in the rest."}, "notes": ["The values leave out spin–orbit coupling.", "The remaining notes are on the crystal's structure and ground state.", "r²SCAN puts the magnetic metals Cr, Fe and Co too low in energy beside many of their compounds, so one that has been made can seem unstable, most of all where that element is among its competing phases.", "The magnetic orders were compared without spin–orbit coupling, which is strong on Rh, and can change which is lowest.", "r²SCAN can give a metal moments that are too large, or that the real one lacks, and can choose the wrong order."], "values": {"log_moment_slope_with_log_volume": 0.36, "hydrostatic_bulk_modulus_GPa": 188}, "structure": {"cell": {"a": 3.881, "c": 3.727}, "sites": [["Fe", "2e", 0, 0.5, 0.5], ["Rh", "1a", 0, 0, 0], ["Au", "1c", 0.5, 0.5, 0]], "relaxed_in": "r²SCAN", "starting_structure": "a calculated one from the Alexandria database"}, "ground_state": {"method": "r²SCAN", "program": "dft", "energy_above_hull_meV_per_atom": 97, "magnetic_order": "ferromagnetic"}, "notes_on_the_results": {"notes": ["With 2% less and more volume (steps of 0.02 in ln V), and the shape and atoms relaxed, in the same magnetic order, the pressure changes by +3.97 and −3.57 GPa, which is a bulk modulus of 188 GPa. Each 1% of volume changes a by 0.33% and c by 0.34%.", "The integral of the spin density's size, which is 1.98 μB per atom, changes by −0.71% when squeezed and by +0.72% when stretched, so d ln m/d ln V is 0.36. The net moment changes by −0.042 and +0.046 μB per formula unit."]}, "run_times": {"this_property": ["r²SCAN relaxation in a fixed cell, 7 runs (4 atoms, 3,718 k-points, spin-polarised, 1 step): 7 to 21 s each on 16 vCPUs, summing to 76 s."]}}